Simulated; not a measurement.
{"formula": "Hf4TaC5", "space_group": "R-3m", "property": "surface energy and work function", "of": {"face": "(1 0 -1 1)", "termination": "half a plane of C, with Hf at 0.28 Å, C at 0.56 Å, Hf at 0.84 Å, C at 1.13 Å and Ta at 1.40 Å beneath it as cut"}, "method": {"name": "r²SCAN on a slab", "program": "dft", "known_error": "In our r²SCAN tests, work functions were 0.2 eV too low on average and up to 0.7 (37 faces of 16 crystals), and five elements' mean surface energies within 21% of measurement; compounds' are untested."}, "notes": ["The surface stress is rough: in our test on one face of a metal, it went from 0.8 to 1.9 N/m with the mesh and the thickness.", "The cut leaves half of one plane on each side, and a face that ends in a whole plane can have very different values.", "The cut breaks 30.0 Hf–Hf (3.25 to 3.27 Å), 25.4 Hf–C (2.29 to 2.33 Å), 4.6 Hf–Ta (3.23 Å), 4.6 Ta–C (2.26 Å) and 4.6 Ta–Ta (3.25 Å) bonds per nm², for the two new faces together.", "The slab is bare and stoichiometric. A learned potential (PET-OMat) chose its cut and starting positions, from which r²SCAN relaxed it. A reconstruction may have been missed, and no other thickness was tried.", "The values leave out spin–orbit coupling.", "The remaining notes are on the crystal's structure and ground state.", "Another structure of this formula, one from Alexandria in space group I4/m, lies 9 meV per atom below the crystal."], "values": {"surface_energy_J_per_m2": 3.61, "work_function_eV": 3.98, "tensile_surface_stress_averaged_over_directions_N_per_m": -0.7, "outer_atoms_move_out_from_slab_middle_A": {"C": -0.14}}, "structure": {"cell": {"a": 3.252, "c": 39.891}, "sites": [["Hf", "6c", 0, 0, 0.2002], ["Hf", "6c", 0, 0, 0.3993], ["Ta", "3a", 0, 0, 0], ["C", "3b", 0, 0, 0.5], ["C", "6c", 0, 0, 0.099], ["C", "6c", 0, 0, 0.302]], "relaxed_in": "r²SCAN", "starting_structure": "a calculated one, made by putting other elements into a structure from the Materials Project or the Crystallography Open Database and relaxing it with the learned potential PET-OMat", "slab": {"atoms": 80, "thickness_A": 11.2, "surface_cell": {"a": 6.5, "b": 13.43, "gamma": 97.0}}}, "ground_state": {"method": "r²SCAN", "program": "dft", "energy_above_hull_meV_per_atom": 12, "magnetic_order": "none"}, "notes_on_the_results": {"notes": ["Another cut of this face gives 3.81 J/m², as the mean of its two sides."]}, "run_times": {"this_property": ["The learned potential PET-OMat, first guess at the structure, which DFT may not use (10 atoms): 7 s on 4 vCPUs (Intel Xeon).", "The learned potential PET-OMat, screening and relaxations of candidate slabs, 3 runs (at most 112 atoms): from 29 s (1 face) to 2.1 min (14 faces) on 16 vCPUs (AMD EPYC), summing to 3.5 min.", "r²SCAN relaxation in a fixed cell, 6 runs (cell with vacuum): from 13 s (10 atoms, 144 k-points, 5 steps) to 3.4 min (80 atoms, 18 k-points, 6 steps) on 16 vCPUs (AMD EPYC), summing to 7.6 min.", "r²SCAN single point, 10 runs: from 18 s (10 atoms, 1,445 k-points) to 3.4 min (80 atoms, 45 k-points, cell with vacuum) on 16 vCPUs, summing to 12 min.", "r²SCAN single point (10 atoms, 289 k-points, cell with vacuum): 15 s on 4 vCPUs (AMD EPYC).", "Together these used 6.2 vCPU-hours.", "These runs were for 6 cuts of its faces together."]}}